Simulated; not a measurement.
{"formula": "Nb2NiSe2S4", "space_group": "C2/m", "property": "relaxed structure and formation energy", "method": {"name": "r²SCAN+rVV10", "program": "dft", "known_error": "On layered crystals in our tests, it missed measured formation enthalpies by 0.08 eV per atom and volumes by 1.9% on average. Its competing phases and elements may have used any of our builds. Put on one zero, their energies agreed within 0.13 meV per atom in nine of ten, but about one magnetic run in fifty ended in another state."}, "notes": ["The hull is built from a list of measured and predicted phases of these elements, in the same method. Most of those were relaxed by a learned potential and then loosely by DFT, which in a few left the potential's cell as it was.", "In our tests the cohesive energies of 22 transition metals missed by 0.4 eV per atom on average, and a compound carries its elements' errors in proportion.", "The states at the Fermi level are averaged over about 0.1 eV.", "A label such as S1 counts that element's sites, in the structure's order.", "The formation energy is relative to ferromagnetic fcc Ni, bcc Nb, trigonal Se and orthorhombic S₈.", "Our list of phases has no other structure of this formula, so none was compared."], "values": {"formation_energy_eV_per_atom": -0.896, "energy_above_hull_meV_per_atom": 48, "cohesive_energy_eV_per_atom": 4.91, "band_gap_eV": 0.0, "states_at_fermi_level_per_eV_per_atom": 0.2, "unenhanced_sommerfeld_coefficient_mJ_per_K2_per_mol_of_atoms": 0.47, "density_g_per_cm3": 4.84, "volume_Å3_per_atom": 20.24, "magnetic_order": "none", "dimensions_of_bonding": 2, "is_polar": false, "nearest_neighbours_Å": {"Ni–S": 2.18, "Ni–Se": 2.32, "Nb–S": 2.49}, "neighbours": {"Ni": "2 S at 2.18 Å and 2 Se at 2.32 Å [NiS₂Se₂ square]", "Nb": "5 S (2 at 2.49, 2 at 2.50 and 1 at 2.62 Å) and 2 Se at 2.60 Å", "Se": "1 Ni at 2.32 Å and 2 Nb at 2.60 Å", "S1": "1 Ni at 2.18 Å and 2 Nb at 2.50 Å", "S2": "3 Nb (2 at 2.49 and 1 at 2.62 Å)"}, "shortest_distances_of_other_pairs_Å": {"Ni–Nb": 3.18, "Ni–Ni": 3.33, "Nb–Nb": 3.33}, "lowest_mixture_of_other_formulas": [{"formula": "NiNb4S8", "space_group": "P6_3/mmc", "share_of_atoms": 0.722, "formation_energy_eV_per_atom": -1.228, "structure_is_from": "the Materials Project"}, {"formula": "NiSe2", "space_group": "Pa-3", "share_of_atoms": 0.167, "formation_energy_eV_per_atom": -0.346, "structure_is_from": "the Materials Project"}, {"formula": "Se", "share_of_atoms": 0.111}], "energy_above_that_mixture_meV_per_atom": 48}, "structure": {"cell": {"a": 12.322, "b": 3.33, "c": 10.428, "beta": 121.62}, "sites": [["Ni", "2a", 0, 0, 0], ["Nb", "4i", 0.313, 0, 0.7049], ["Se", "4i", 0.2206, 0, 0.1268], ["S", "4i", 0.0121, 0, 0.2166], ["S", "4i", 0.3431, 0, 0.4744]], "relaxed_in": "r²SCAN+rVV10", "before_relaxation": {"source": "a calculated one from the Open Quantum Materials Database", "space_group": "C2/m", "cell": {"a": 13.076, "b": 3.325, "c": 10.582, "beta": 122.86}, "sites": [["Ni", "2a", 0, 0, 0], ["Nb", "4i", 0.3183, 0, 0.7083], ["Se", "4i", 0.2121, 0, 0.1232], ["S", "4i", 0.0145, 0, 0.2171], ["S", "4i", 0.3348, 0, 0.4715]]}}, "notes_on_the_results": {"notes": ["DFT reaches this structure both by itself and after a learned potential has taken the relaxation's first steps. No distortion of lower symmetry was looked for, except any that an order of spins or orbitals brings, so the crystal may be unstable against one.", "Through its 2 Se and 2 S, Ni shares edges with 4 Nb. Through its 2 Se and 5 S, Nb shares faces with 2 Nb, and edges with 2 Ni and 2 Nb.", "The strongest bonds, judged by their lengths, form layers, and the shortest contact between those is Se–Se at 3.51 Å.", "No lower state came from starting with parallel or opposed spins.", "It has no gap, as the valence and conduction bands overlap, by at least 0.35 eV."]}, "run_times": {"relaxation_and_ground_state": ["The learned potential PET-OMat, first guess at the structure, which DFT may not use (9 atoms): 10 s on 4 vCPUs (AMD EPYC).", "r²SCAN+rVV10 single point, 4 runs (9 atoms): from 10 s (225 k-points, light settings) to 13 s (240 k-points, light settings) on 4 vCPUs (AMD EPYC), summing to 46 s.", "r²SCAN+rVV10 single point, 8 runs (light settings): from 6 s (9 atoms, 270 k-points) to 22 s (18 atoms, 120 k-points, spin-polarised) on 16 vCPUs (AMD EPYC), summing to 90 s.", "r²SCAN+rVV10 relaxation, 5 runs (9 atoms): from 7 s (108 k-points, 4 steps) to 20 s (225 k-points, 10 steps) on 16 vCPUs (AMD EPYC), summing to 62 s.", "r²SCAN+rVV10 single point with band energies, 3 runs (9 atoms, 240 k-points): from 9 s (bands at 62 k-points) to 24 s (bands at 1,215 k-points) on 16 vCPUs (AMD EPYC), summing to 45 s.", "Together these used 56 vCPU-minutes."]}}